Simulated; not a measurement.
{"formula": "Cu5Ga", "space_group": "R32", "property": "relaxed structure and formation energy", "method": {"name": "r²SCAN", "program": "dft", "known_error": "On alloys and other crystals with few anions or none in our tests, it missed measured formation enthalpies by 0.05 eV per atom and volumes by 1.5% on average. Its competing phases and elements may have used any of our builds. Put on one zero, their energies agreed within 0.13 meV per atom in nine of ten, but about one magnetic run in fifty ended in another state."}, "notes": ["A learned potential took the relaxation's first steps, and DFT finished it. No distortion of lower symmetry was looked for, except any that an order of spins or orbitals brings, so the crystal may be unstable against one.", "The hull is built from a list of measured and predicted phases of these elements, in the same method. Most of those were relaxed by a learned potential and then loosely by DFT, which in a few left the potential's cell as it was.", "In our tests the cohesive energies of 22 transition metals missed by 0.4 eV per atom on average, and a compound carries its elements' errors in proportion.", "The states at the Fermi level are averaged over about 0.1 eV.", "A label such as Cu1 counts that element's sites, in the structure's order.", "The formation energy is relative to fcc Cu and α-Ga."], "values": {"formation_energy_eV_per_atom": -0.074, "energy_above_hull_meV_per_atom": 0, "cohesive_energy_eV_per_atom": 3.79, "band_gap_eV": 0.0, "states_at_fermi_level_per_eV_per_atom": 0.28, "unenhanced_sommerfeld_coefficient_mJ_per_K2_per_mol_of_atoms": 0.65, "density_g_per_cm3": 9.02, "volume_Å3_per_atom": 11.89, "magnetic_order": "none", "dimensions_of_bonding": 3, "is_polar": false, "nearest_neighbours_Å": {"Cu–Cu": 2.55, "Cu–Ga": 2.56}, "neighbours": {"Cu1": "3 Ga at 2.56 Å and 9 Cu (6 at 2.56 and 3 at 2.57 Å) [anticuboctahedron]", "Cu2": "10 Cu (2 at 2.55, 6 at 2.56 and 2 at 2.57 Å) and 2 Ga at 2.57 Å [anticuboctahedron]", "Ga": "12 Cu (6 at 2.56 and 6 at 2.57 Å) [anticuboctahedron]"}, "lowest_mixture_of_other_formulas": [{"formula": "Cu4Ga", "space_group": "Pnma", "share_of_atoms": 0.833, "formation_energy_eV_per_atom": -0.087, "structure_is_by_analogy": true}, {"formula": "Cu", "share_of_atoms": 0.167}], "energy_above_that_mixture_meV_per_atom": -2}, "structure": {"cell": {"a": 4.431, "c": 12.585}, "sites": [["Cu", "6c", 0, 0, 0.1665], ["Cu", "9d", 0.6675, 0, 0], ["Ga", "3b", 0, 0, 0.5]], "relaxed_in": "r²SCAN", "before_relaxation": {"source": "a calculated one, made by putting other elements into a structure from the Materials Project or the Crystallography Open Database and relaxing it with the learned potential PET-OMat", "space_group": "R32", "cell": {"a": 4.483, "c": 12.752}, "sites": [["Cu", "6c", 0, 0, 0.1669], ["Cu", "9d", 0.6678, 0, 0], ["Ga", "3b", 0, 0, 0.5]]}}, "notes_on_the_results": {"notes": ["Another structure of this formula, one built by analogy with a form of Cu₅Al, in space group P-62m, lies 1 meV per atom below the crystal, which counts as a tie, and has nearly the same volume.", "No lower state came from starting with parallel spins."]}, "run_times": {"relaxation_and_ground_state": ["r²SCAN single point, 5 runs (6 atoms): from 6 s (5×5×5 k-mesh, spin-polarised) to 17 s (11×11×11 k-mesh) on 4 vCPUs (AMD EPYC), summing to 53 s.", "r²SCAN relaxation (6 atoms, 675 k-points, 5 steps): 13 s on 4 vCPUs (AMD EPYC).", "r²SCAN single point with band energies (6 atoms, 9×9×9 k-mesh, bands at 360 k-points): 34 s on 4 vCPUs (AMD EPYC).", "Together these used 6.7 vCPU-minutes."]}}